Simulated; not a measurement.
{"formula": "NiZn15", "space_group": "P-6m2", "property": "orbital make-up of the electronic states", "method": {"name": "r²SCAN, with Löwdin's projections of the states", "program": "our DFT code", "known_error": "In our tests on 61 crystals, our DFT code and VASP agreed within 0.05 eV on a centre and 1 point on a share nine times in ten, but another choice of orbitals often changes a share by 10 to 60% of itself, and typically moves a centre by 0.1 eV, or by 0.3 for an early metal's d and 0.7 for a metal's p."}, "notes": ["Our DFT code projects the states on free atoms' orbitals, made orthogonal by Löwdin's method, and our own script averages over energy, so counts and shares are approximate.", "A shell's centre is the mean energy of the middle 80% of its filled states, over all its element's atoms, and its marks are the means around their 10% and 90% points. Its count includes its share of the bonds, so a formally empty shell has one too.", "In our tests against measurement (in arXiv:1505.05245 and arXiv:2007.11150), r²SCAN put the d states of Zn and Cd 1.6 to 3.2 eV too high.", "Energies are from the Fermi level, and states are counted down to −12 eV, or −17 for Zn 3d. A shell may have gaps between its marks, so its centre is a mean and needn't be a level. Weight in a distant band can pull a mark far out, and the centre too.", "Densities of states are of both spins, and are converged to about 5%, except beside narrow peaks and in dips. Those at the Fermi level are averaged over about 0.1 eV, so beside a steep edge they take in its tail."], "caution": "Some of these results are doubtful; see the notes after them.", "values": {"filled_shells": {"Ni 3d": {"electrons_per_atom": 9.1, "centre_eV": -1.84, "lower_mark_eV": -3.0, "upper_mark_eV": -0.9}, "Zn 3d": {"electrons_per_atom": 10.0, "centre_eV": -8.12, "lower_mark_eV": -8.9, "upper_mark_eV": -7.5}}, "states_at_the_fermi_level_per_eV_per_atom": 0.16, "mean_states_per_eV_per_atom_in_ranges_from_the_fermi_level": {"−1.5 to 0 eV": 0.34, "−0.3 to 0 eV": 0.19, "0 to 0.3 eV": 0.16, "0 to 1.5 eV": 0.24}, "shares_at_the_fermi_level_percent": {"Ni 3d": 11, "Zn 3d": 2, "the rest": 87}, "states_at_the_fermi_level_per_eV_per_atom_of_its_element": {"Ni 3d": 0.27, "Zn 3d": 0.004}}, "structure": {"cell": {"a": 5.445, "c": 8.489}, "sites": [["Ni", "1a", 0, 0, 0], ["Zn", "1b", 0, 0, 0.5], ["Zn", "2h", "1/3", "2/3", 0.2542], ["Zn", "3j", 0.4981, 0.5019, 0], ["Zn", "3k", 0.5022, 0.4978, 0.5], ["Zn", "6n", 0.8367, 0.1633, 0.2437]], "relaxed_in": "r²SCAN", "starting_structure": "a calculated one from the Alexandria database"}, "ground_state": {"method": "r²SCAN", "program": "our DFT code", "energy_above_hull_meV_per_atom": 18, "magnetic_order": "none"}, "notes_on_the_results": {"notes": ["Within 1.5 eV of the Fermi level the density of states, per eV and atom and averaged over about 0.1 eV, is highest (0.54) at −1.40 eV. It stays above half of that from −2.98 to −0.68 eV, which reaches beyond those 1.5 eV. Within 1.5 eV of the Fermi level it is lowest (0.16) at the Fermi level.", "The rest of the states lies in shells that aren't named, such as most elements' outer s, or in no orbital, as between the atoms. At the Fermi level it is so large that the named shells are a poor description. Most metals' empty p shells aren't projected on, so their neighbours' counts and shares take in part of that weight."]}, "run_times": {"this_property": ["Our DFT code, r²SCAN single point with density of states (16 atoms, 320 k-points, 1,568-point k-mesh for the density of states): 41 s on 16 vCPUs (AMD EPYC)."]}}